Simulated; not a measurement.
{"formula": "Ca3ZnCoO6", "space_group": "C2/c", "property": "magnetic ordering temperature, exchange couplings and magnons", "method": {"name": "r²SCAN+U (U = 2.3 eV on Co) fit to collinear orders' energies, with a classical Monte Carlo", "program": "The DFT code and UppASD 6.0.2", "known_error": "On oxides and fluorides with a U it was mostly too low, and came within a quarter of the measured ordering temperature for 7 of 9 in our first test but only 1 of 11 in a second, where it gave 0.1 to 2 times the measured one, and it was far too high for a ferromagnetic iodide."}, "notes": ["These values belong to the calculated collinear order, which may well not be the real one, and another order would have others.", "The couplings are from the energies of collinear orders, with the relaxed crystal held. 16 runs were made, in cells of up to 44 atoms. The k-meshes have 18 to 36 points.", "The magnons are from linear spin-wave theory without anisotropy.", "The Curie–Weiss temperature is much rougher than an ordering temperature, and can have the wrong sign where couplings compete.", "A coupling's neighbours are the number of such pairs that an atom of its first site has, on average.", "With the same couplings, quantum spins S would have mean-field and Curie–Weiss temperatures (S + 1)/S times as large as these classical ones.", "With a U the couplings and magnons may still be too strong. Classical spins order too low, which can hide that in the temperature.", "The remaining notes are on the crystal's structure and ground state.", "The crystal's structure is within 0.1 Å of space group R-3c.", "In our tests on oxides, the gap in r²SCAN with a U missed measured ones by 0.5 eV on average, and was about as often too wide as too narrow.", "r²SCAN+U can choose the wrong magnetic order, or give one to a crystal that really has none.", "With a U, an order of the d orbitals can distort a crystal far more than it really does."], "structure": {"cell": {"a": 8.734, "b": 9.015, "c": 6.344, "beta": 92.37}, "sites": [["Ca", "4e", 0, 0.1152, 0.25], ["Ca", "8f", 0.1832, 0.4322, 0.3848], ["Zn", "4e", 0, 0.7474, 0.25], ["Co", "4c", 0.25, 0.25, 0], ["O", "8f", 0.0677, 0.3517, 0.0486], ["O", "8f", 0.1301, 0.0852, 0.9197], ["O", "8f", 0.2294, 0.3152, 0.7141]], "relaxed_in": "r²SCAN+U (U = 2.3 eV on Co)", "starting_structure": "a guess, made by putting other elements into another crystal's structure, and relaxing or resizing it with learned potentials"}, "values": {"neel_temperature_K": 2.5, "mean_field_temperature_K": 3.8, "curie_weiss_temperature_K": -1.6, "model_keeps_the_order": true, "magnon_bandwidth_meV": 2.6, "fastest_magnon_speed_km_per_s": 1.2, "slowest_magnon_speed_km_per_s": 0.47, "mean_spins_with_what_they_induce_μB": {"Co": 1.0}, "chief_couplings": [{"pair": "Co–Co", "distance_Å": 5.29, "neighbours": 2, "spins": "opposed", "J_meV": -0.11}, {"pair": "Co–Co", "distance_Å": 5.51, "neighbours": 2, "spins": "opposed", "J_meV": -0.3}, {"pair": "Co–Co", "distance_Å": 5.51, "neighbours": 4, "spins": "opposed", "J_meV": 0.03}, {"pair": "Co–Co", "distance_Å": 6.28, "neighbours": 4, "spins": "parallel", "J_meV": 0.07}]}, "ground_state": {"method": "r²SCAN+U", "program": "dft", "energy_above_hull_meV_per_atom": 3, "magnetic_order": "antiferromagnetic"}, "notes_on_the_results": {"notes": ["They are fitted to E = −Σ J e·e over pairs of unit vectors, so a positive J favours parallel spins. There are 7 couplings, out to 8.7 Å, which take in those of longer bonds. Of the couplings, 2 are too small to tell from none, and taken as none. The fit misses the energies by 0.02 meV per spin, where those energies span 1.1 meV per spin.", "All of one atom's couplings add up to: Co +0.99 meV. In such a sum each counts as positive where it favours this order. In the model, parallel spins lie 0.70 meV per spin above this order, with the structure held.", "In the model this order is stable against every small turn, so no spiral, canting or other order lies lower.", "The remaining notes are on the crystal's structure and ground state.", "The crystal's relaxation began in space group R-3c with 22 atoms in the primitive cell, and didn't keep that symmetry."]}, "run_times": {"this_property": ["r²SCAN+U single point, 15 runs (spin-polarised): from 14 s (22 atoms, 36 k-points) to 59 s (44 atoms, 24 k-points) on 16 vCPUs (AMD EPYC), summing to 7.7 min.", "r²SCAN+U single point (22 atoms, 36 k-points, spin-polarised): 33 s on 4 vCPUs (AMD EPYC).", "UppASD, classical Heisenberg Monte Carlo temperature scan with the model's ground state and spin waves (2 spins and 12 couplings per cell, supercells of some thousands of spins): 21 s on 16 vCPUs (AMD EPYC).", "Together these used 2.2 vCPU-hours."]}}